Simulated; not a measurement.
{"material": "amorphous Sb₂₀Te₈₀", "family": "chalcogenide glasses", "design": {"Ge": 0, "As": 0, "Sb": 20, "Si": 0, "Ga": 0, "chalcogens": {"Te": 100}}, "nominal_atomic_percent": {"Sb": 20, "Te": 80.0}, "method": "One small cell of this glass, which a learned potential quenched from the melt. r²SCAN-D3 in the DFT code relaxed the atoms without spin, in a cell whose volume the potential had set, and HSE06 was run on the result. A gap lies between a cell's highest filled and lowest empty levels at Γ. The gap without tail states leaves about four orbitals per hundred atoms out of each band. The formation energy is from the elements' crystals, with no correction. The quench is many orders of magnitude faster than any real melt's, and the glass has no hydrogen or pores, so a deposited film may be denser or lighter. This composition may crystallise or unmix when it is really melted. In tests r²SCAN-D3 lowered the potential's resting cells by 20 to 75 meV/atom, so the potential's structures are approximate. No glass with Sb and without Ge was compared with measurements. In such selenides this potential has given Sb four Se at 2.72 Å, where measured Ge–Ga–Sb–Se glasses have three at 2.58 Å, so this network may be its artefact.", "check_against_measurements": "None of these values has been checked against measurements.", "atoms_in_the_cell": {"Sb": 16, "Te": 64}, "shows_crystalline_order": false, "formation_energy_ev_per_atom": 0.049, "r2scan_gap_ev": 0.298, "r2scan_gap_without_tail_states_ev": 0.748, "hse06_gap_ev": 0.424, "hse06_gap_without_tail_states_ev": 0.96, "relaxation": {"converged": true, "steps": 25, "energy_change_ev": -3.699, "largest_force_left_ev_per_angstrom": 0.05}, "structure_from_the_learned_potential": {"cubic_cell_side_angstrom": 14.032, "positions_angstrom": {"Sb": [[4.894, 3.36, 13.937], [12.119, 12.73, 8.744], [4.653, 13.551, 7.826], [1.098, 11.371, 12.359], [4.794, 10.309, 4.81], [8.352, 5.277, 13.256], [4.936, 4.351, 4.314], [7.365, 1.421, 10.299], [11.671, 5.393, 8.361], [2.931, 9.777, 9.219], [13.513, 1.73, 6.169], [11.331, 2.569, 2.42], [9.338, 13.66, 13.733], [0.923, 6.674, 11.073], [12.278, 10.325, 1.656], [1.903, 8.648, 2.627]], "Te": [[0.052, 3.122, 8.773], [0.653, 4.997, 3.657], [8.557, 11.779, 7.7], [12.525, 1.301, 10.563], [9.361, 8.278, 13.316], [11.05, 10.767, 11.22], [6.95, 12.208, 4.007], [1.413, 4.076, 12.289], [12.123, 4.127, 5.184], [11.556, 4.711, 12.408], [5.649, 10.794, 8.071], [9.228, 0.349, 3.003], [12.073, 12.399, 13.235], [6.65, 8.015, 5.345], [7.175, 11.485, 0.586], [7.711, 5.251, 10.337], [12.664, 8.033, 13.907], [13.32, 4.519, 1.304], [7.014, 9.667, 12.416], [4.347, 6.653, 6.32], [0.087, 9.816, 10.185], [8.995, 9.105, 2.095], [9.209, 3.74, 5.982], [6.416, 3.389, 7.092], [4.709, 13.362, 14.016], [3.563, 7.184, 10.179], [1.395, 7.971, 13.658], [11.345, 1.846, 13.684], [3.907, 3.618, 11.208], [10.593, 6.978, 3.108], [2.108, 0.608, 13.623], [0.929, 11.276, 1.855], [7.443, 2.266, 13.121], [8.909, 13.139, 10.896], [11.279, 12.616, 3.797], [2.319, 8.811, 5.875], [6.686, 2.495, 2.661], [8.711, 4.574, 2.328], [9.362, 6.372, 6.935], [3.826, 10.665, 11.8], [10.219, 3.112, 10.219], [11.028, 0.616, 6.926], [0.197, 11.134, 5.621], [12.673, 8.691, 4.049], [1.38, 13.827, 10.757], [11.896, 10.223, 7.181], [4.585, 14.026, 2.861], [1.573, 5.238, 7.347], [3.169, 5.539, 2.307], [6.849, 7.85, 9.736], [13.342, 0.481, 3.092], [11.165, 7.053, 10.627], [7.27, 0.533, 7.143], [8.943, 10.436, 4.96], [3.693, 2.711, 8.02], [9.528, 9.064, 8.841], [3.026, 2.422, 5.224], [5.703, 6.044, 14.022], [2.295, 1.731, 2.271], [4.995, 13.858, 10.638], [2.871, 12.646, 4.807], [0.882, 12.994, 7.877], [4.51, 9.509, 2.09], [13.648, 7.242, 7.297]]}}, "structure_relaxed_by_dft": {"cubic_cell_side_angstrom": 14.032, "positions_angstrom": {"Sb": [[4.722, 3.564, 14.029], [11.786, 12.622, 8.56], [4.237, 13.119, 7.753], [0.897, 10.828, 12.585], [4.903, 10.407, 4.653], [8.374, 5.327, 13.214], [5.534, 4.265, 4.608], [7.012, 1.504, 10.349], [11.736, 4.993, 8.19], [2.915, 9.899, 9.27], [13.251, 1.646, 6.2], [11.604, 2.608, 2.511], [9.503, 0.055, 13.495], [0.51, 7.176, 10.38], [12.29, 9.898, 1.726], [2.178, 8.626, 2.307]], "Te": [[0.169, 2.882, 8.953], [1.159, 5.463, 3.628], [8.5, 11.778, 7.932], [12.914, 0.825, 10.664], [9.061, 8.563, 13.536], [11.538, 10.049, 12.036], [6.97, 12.36, 4.014], [1.258, 4.207, 11.477], [12.124, 4.137, 5.277], [11.722, 4.654, 12.381], [5.417, 10.476, 8.104], [9.321, 0.602, 2.848], [11.926, 12.553, 13.356], [7.06, 8.254, 5.35], [7.619, 12.159, 0.427], [8.137, 5.297, 10.221], [12.927, 7.274, 0.513], [0.122, 3.96, 1.449], [7.278, 10.381, 12.379], [4.743, 6.898, 6.271], [13.738, 10.071, 10.034], [8.035, 8.512, 2.345], [8.52, 4.007, 5.274], [5.891, 3.118, 7.211], [4.572, 13.982, 13.789], [3.423, 7.249, 9.942], [1.355, 7.966, 13.401], [12.403, 1.788, 13.893], [3.949, 3.915, 11.168], [10.277, 6.96, 2.87], [1.797, 0.549, 13.66], [0.761, 11.206, 1.807], [7.314, 2.465, 13.124], [9.174, 13.727, 10.68], [11.24, 12.734, 3.583], [2.592, 8.632, 5.666], [6.412, 2.401, 2.538], [8.933, 4.513, 2.197], [9.193, 6.144, 7.022], [3.659, 10.504, 12.044], [10.405, 3.187, 10.4], [10.716, 0.701, 7.017], [14.024, 10.875, 5.471], [12.855, 8.51, 4.095], [1.402, 13.65, 10.961], [11.693, 10.16, 6.926], [4.491, 0.298, 3.333], [1.98, 4.944, 7.532], [3.598, 5.873, 2.161], [6.963, 7.906, 10.0], [13.458, 0.399, 3.398], [11.352, 6.993, 10.501], [6.911, 0.083, 7.29], [8.974, 10.851, 5.241], [3.335, 2.149, 7.946], [9.461, 8.781, 8.998], [2.223, 3.235, 5.104], [5.764, 6.209, 13.869], [2.215, 1.913, 2.392], [5.11, 13.49, 11.027], [2.911, 12.544, 5.034], [0.426, 12.954, 7.577], [4.563, 10.019, 1.831], [13.948, 6.946, 7.425]]}}, "run_times": ["a learned potential's quench at 0.5 K/ps in LAMMPS, 4 melts to a run, 4 runs (400 atoms): 5,866 to 5,927 s each on 4 vCPUs (AMD EPYC).", "a learned potential's quench of 6 small cells in LAMMPS (80 atoms): 299 s on 4 vCPUs (AMD EPYC).", "r²SCAN-D3 relaxation, 6 runs (80 atoms): 331 to 636 s each on 16 vCPUs (AMD EPYC).", "r²SCAN-D3 single point, 6 runs (80 atoms): 13 to 20 s each on 16 vCPUs (AMD EPYC).", "HSE06 single point, 6 runs (80 atoms): 42 to 78 s each on 16 vCPUs (AMD EPYC)."]}